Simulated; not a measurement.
{"subject": "A step of wet etching: the Si–O bond of Si(OH)₃–OTi(OH)₃, attacked in water by HF, with 3 further water molecules", "context": "The cluster is a free molecule that stands for one site of a silicate of Ti, with no lattice to hold it. A metal starts with at most four neighbours here, fewer than it has in many solids, and so may react far more easily than its film. Its levels include its uptake of water, which is taken to be fast, so they aren't like for like with a nonmetal's. It can take up only the case's own few waters, which it shares with any second metal, so it may still have too few. The etchant is met in dilute HF. Clusters and etchants are crossed systematically, so this needn't be a workable etch, and one step's rate isn't a film's etch rate.", "cluster_smiles": "[OH][Ti]([OH])([OH])[O:2][Si:1](O)(O)O", "etchant_smiles": "[FH:3]", "numbered_atoms": "1 is the centre, 2 leaves it, and 3 or an atom like it attacks. Protons on N, O, S and halogens are free to move, so the names are of the starting forms.", "total_charge": 0, "method": {"search": "A learned potential (OrbMol-v2), with a correction for the solvent that we fitted to DFT, searched at random for the complexes, intermediates and saddles, with protons passing directly or by way of the other molecules. It kept only paths on which the named etchant breaks the named bond, though a water may bind the centre too, and which leave the cluster's other bonds whole. So an attack by another of the molecules, on another bond or on a capping group may be faster. It also left out structures with a further bridge to a metal, which can be much lower. Most of that search ran on a quicker network that we taught to copy the potential, which then refined the lowest. A second search tried more of the waters on each metal, and other ways of sharing them and their protons, at the minima and saddles of the likelier paths, and a third did so again at those that then seemed to decide the barrier. DFT converged those that seemed clearly lower, and ωB97M-V chose among them. B3LYP-D4 binds each of a metal's ligands about 10 kJ/mol more weakly than ωB97M-V. That, and its liking for H₃O⁺, were then allowed for in choosing those forms, the paths and the side wells. All structures are closed shells, so no path by way of radicals, or of the solid's own electrons and holes, was searched.", "structures_and_vibrations": "B3LYP-D4 in PySCF, in a C-PCM continuum of water with SMD's radii (but at least 2 Å for metals), then converged the lowest candidates, followed each saddle downhill to both its ends by relaxations in short steps, and gave the vibrations, by differences of its forces. Its basis is def2-SVP on H to F, and def2-TZVP on heavier atoms without the main groups' f functions, with diffuse functions on N, chalcogens and halogens. Every structure, vibration and energy here is from DFT or beyond. ", "energies": "Final energies are single points by PySCF, in the def2-TZVPD basis with density fitting, in SMD's continuum of water at 25 °C, with SMD18's radii for Br and I and at least 2 Å for each metal. Elements past Kr have def2's scalar-relativistic core potentials, and there is no other relativity, no spin–orbit coupling and no counterpoise correction. The second continuum is C-PCM, with 1.2 times the van der Waals radii (1.32 Å for H, and at least 2.4 Å for metals) and no surface tensions. The values in a vacuum are on the same structures. There most ions with two or more negative charges don't bind their last electrons, which only the basis holds in. CCSD(T) is a composite estimate of its basis limit in a vacuum, with ωB97M-V's solvation energy added: Hartree–Fock in quadruple zeta, MP2's correlation extrapolated from triple and quadruple zeta (both by PySCF), and Psi4's DLPNO-CCSD(T) less its local MP2 in triple zeta, with its normal cut-offs, but for a tight one on pairs and looser ones on triples. The bases are jun-cc-pV(n+d)Z for H, B to F and Al to Cl, cc-pwCVnZ for the d block, and aug-cc-pwCVnZ less its highest diffuse shell for the heavier p block, with core potentials from Cu on. The d block's outer cores and the heavier p block's d shells are correlated, and other cores are frozen. On 14 small reactions of ours, the local approximation was 0.014 eV (0.6% of their mean size) from canonical CCSD(T) on average, and at most 0.04 eV (3%), and bound every complex a little too weakly.", "charges_and_bond_orders": "Charges, Wiberg's bond orders (both in intrinsic atomic orbitals) and frontier levels are ωB97M-V's in SMD. Atoms are numbered by their lines in that point's own structure, and angles are in degrees.", "free_energies": "A free energy adds to each method's energy the zero-point and thermal terms of a rigid rotor and harmonic oscillator, with Grimme's free-rotor entropy for soft modes, at 1 mol/L. Each state is the lowest arrangement that was found for it, with no symmetry number or entropy of conformers, so values are for one bond. Changes of conformer and of hydrogen bonds, the moves of protons away from an intermediate's centre or within the reactants' and products' complexes, and a metal's uptake of water are all taken to be fast.", "barriers_and_rates": "The barrier is the largest rise in free energy along the path, from the separate reactants, their complex, or any intermediate that is reached before that rise's top. B3LYP-D4, with estimated thermal terms, judges which minima off the path are so reached. But where such a minimum seemed deep enough to raise the barrier, and its way in lay within about 30 kJ/mol of that top, ωB97M-V at 25 °C settles it for all methods. Every method's barrier is along the path that is lowest by ωB97M-V, which needn't be its own lowest. Rates are Eyring's, with no tunnelling or recrossing. The continuum is that of pure water at 25 °C at every temperature, which is a rough stand-in for a hot or concentrated bath, and its own entropy is counted in the energy. Bringing molecules together costs a gas's entropy here, so a barrier from the separate reactants probably grows too fast with temperature, by roughly 15 kJ/mol in 100 K, and these rates give no reliable activation energy."}, "known_errors": "These calculations missed their check against measurements, in every method. On 31 measured rates of molecules in water, ωB97M-V's barriers are 13 kJ/mol (17%) off on average, which is over a hundredfold in rate. It orders 49 of 53 clearly different pairs of molecules' rates rightly, but its differences are about as far off as the measured ones are large. Against 19 etch rates of Si, Ge and their compounds, each taken as one site's barrier, it's 27 kJ/mol (30%) off, and orders only 16 of 21 clear pairs rightly, so it doesn't predict selectivities. Its 22 activation energies are 30 kJ/mol (51%) too low on average. No molecule tested an oxidation, fluoride's attack on Si, or any bond of Si or Ge but Si–O, and nothing tested HfO₂, ZrO₂, a low-k film or any III–V compound but AlN. For Si–O bonds, ωB97M-V's barriers are 13 kJ/mol (19%) too high on average for four methylsiloxanes with H₃O⁺ and OH⁻, but 30 (30%) too low against six etch rates of silica. In our own tests, three new searches in place of the one, with an earlier and less thorough way of following them up, moved 102 barriers by 4 kJ/mol (6%) on average, 13 of them by over 10, and by at most 26. Converging and vibrating the structures again in a triple-zeta basis on every atom moved 21 smaller cases' barriers by 1.2 kJ/mol (1.4%) on average, and by at most 4. The forces leave out the grid's response. Adding it, on a finer grid, moved 34 structures' free energies by 0.3 kJ/mol on average (0.4% of a typical barrier), and by at most 3.", "separate_reactants": {"about": "The zero of every level is the cluster alone at 1 mol/L, and the etchant together with its waters at 1 mol/L, each in the continuum. Its metal has taken up no more water there, so the other levels include any that it then binds.", "cluster": {"centre": "Si2", "centre's_charge": 1.95, "centre's_neighbours": [{"atoms": "Si2–O5", "group": "O(Ti), which leaves", "length_ang": 1.634, "bond_order": 0.74, "charge": -0.91, "hydrogen_bonds_accepted": 0}, {"atoms": "Si2–O1", "group": "OH", "length_ang": 1.634, "bond_order": 0.75, "charge": -0.92, "hydrogen_bonds_accepted": 0, "angle_from_the_leaving_atom": 112}, {"atoms": "Si2–O3", "group": "OH", "length_ang": 1.634, "bond_order": 0.74, "charge": -0.92, "hydrogen_bonds_accepted": 0, "angle_from_the_leaving_atom": 112}, {"atoms": "Si2–O4", "group": "OH", "length_ang": 1.641, "bond_order": 0.74, "charge": -0.93, "hydrogen_bonds_accepted": 0, "angle_from_the_leaving_atom": 107}], "highest_filled_eV": -11.263, "lowest_empty_eV": 0.496}, "etchant_with_its_waters": {"molecules": "HF + 3 H₂O", "highest_filled_eV": -11.694}}, "mechanism": "associative: the centre takes a new group, and the bond breaks afterwards", "lowest_path_found": [{"point": "the reactants' complex", "molecules": "SiTiH₁₁O₉⁺ + F⁻ + H₂O", "free_energy_at_25_C_kJ_per_mol": {"ωB97M-V": -10.0, "PBE0-D3(BJ)": 0.7, "r²SCAN-D4": -13.7, "LC-ωPBE-D3(BJ)": -3.5, "ωB97M-V in C-PCM": -11.2}, "energy_without_thermal_terms_by_ωB97M-V_kJ_per_mol": -88.7, "centre": "Si6", "centre's_charge": 1.93, "centre's_neighbours": [{"atoms": "Si6–O5", "group": "O(Ti), which leaves", "length_ang": 1.641, "bond_order": 0.71, "charge": -0.85, "hydrogen_bonds_accepted": 0}, {"atoms": "Si6–O7", "group": "OH", "length_ang": 1.632, "bond_order": 0.76, "charge": -0.94, "hydrogen_bonds_accepted": 0, "angle_from_the_leaving_atom": 109}, {"atoms": "Si6–O8", "group": "OH", "length_ang": 1.629, "bond_order": 0.78, "charge": -0.95, "hydrogen_bonds_accepted": 0, "angle_from_the_leaving_atom": 109}, {"atoms": "Si6–O9", "group": "OH", "length_ang": 1.639, "bond_order": 0.74, "charge": -0.92, "hydrogen_bonds_accepted": 0, "angle_from_the_leaving_atom": 112}]}, {"point": "saddle 1", "what": "Between the two ends of its descents, Si6–F10 forms.", "unstable_mode_per_cm": "176i", "that_mode_mostly_changes": ["Si6–F10"], "free_energy_at_25_C_kJ_per_mol": {"ωB97M-V": 27.9, "PBE0-D3(BJ)": 42.8, "r²SCAN-D4": 24.5, "LC-ωPBE-D3(BJ)": 36.7, "ωB97M-V in C-PCM": 23.1}, "energy_without_thermal_terms_by_ωB97M-V_kJ_per_mol": -54.6, "centre": "Si6", "centre's_charge": 1.89, "centre's_neighbours": [{"atoms": "Si6–O5", "group": "O(Ti), which leaves", "length_ang": 1.634, "bond_order": 0.73, "charge": -0.9, "hydrogen_bonds_accepted": 0}, {"atoms": "Si6–O7", "group": "OH", "length_ang": 1.672, "bond_order": 0.68, "charge": -0.9, "hydrogen_bonds_accepted": 1, "angle_from_the_leaving_atom": 115}, {"atoms": "Si6–O8", "group": "OH", "length_ang": 1.653, "bond_order": 0.74, "charge": -0.91, "hydrogen_bonds_accepted": 0, "angle_from_the_leaving_atom": 120}, {"atoms": "Si6–O9", "group": "OH", "length_ang": 1.696, "bond_order": 0.62, "charge": -0.89, "hydrogen_bonds_accepted": 1, "angle_from_the_leaving_atom": 98}, {"atoms": "Si6–F10", "group": "F", "length_ang": 2.146, "bond_order": 0.24, "charge": -0.67, "hydrogen_bonds_accepted": 1, "angle_from_the_leaving_atom": 85}]}, {"point": "intermediate 1", "what": "an adduct", "molecules": "SiTiH₁₁O₉F + H₂O", "free_energy_at_25_C_kJ_per_mol": {"ωB97M-V": -2.1, "PBE0-D3(BJ)": 16.5, "r²SCAN-D4": 0.5, "LC-ωPBE-D3(BJ)": 6.9, "ωB97M-V in C-PCM": 0.0}, "energy_without_thermal_terms_by_ωB97M-V_kJ_per_mol": -85.9, "centre": "Si6", "centre's_charge": 1.9, "centre's_neighbours": [{"atoms": "Si6–O5", "group": "O(Ti), which leaves", "length_ang": 1.748, "bond_order": 0.54, "charge": -0.79, "hydrogen_bonds_accepted": 0}, {"atoms": "Si6–O7", "group": "OH", "length_ang": 1.694, "bond_order": 0.65, "charge": -0.88, "hydrogen_bonds_accepted": 1, "angle_from_the_leaving_atom": 90}, {"atoms": "Si6–O8", "group": "OH", "length_ang": 1.674, "bond_order": 0.71, "charge": -0.92, "hydrogen_bonds_accepted": 0, "angle_from_the_leaving_atom": 90}, {"atoms": "Si6–O9", "group": "OH", "length_ang": 1.695, "bond_order": 0.65, "charge": -0.89, "hydrogen_bonds_accepted": 1, "angle_from_the_leaving_atom": 90}, {"atoms": "Si6–F10", "group": "F", "length_ang": 1.744, "bond_order": 0.48, "charge": -0.66, "hydrogen_bonds_accepted": 0, "angle_from_the_leaving_atom": 179}]}, {"point": "saddle 2", "what": "Between the two ends of its descents, Si6–O5 breaks.", "unstable_mode_per_cm": "162i", "that_mode_mostly_changes": ["O5–Si6"], "free_energy_at_25_C_kJ_per_mol": {"ωB97M-V": 23.0, "PBE0-D3(BJ)": 44.7, "r²SCAN-D4": 28.8, "LC-ωPBE-D3(BJ)": 33.7, "ωB97M-V in C-PCM": 26.3}, "energy_without_thermal_terms_by_ωB97M-V_kJ_per_mol": -48.9, "centre": "Si6", "centre's_charge": 1.93, "centre's_neighbours": [{"atoms": "Si6–O5", "group": "O(Ti), which leaves", "length_ang": 2.17, "bond_order": 0.27, "charge": -0.69, "hydrogen_bonds_accepted": 0}, {"atoms": "Si6–O7", "group": "OH", "length_ang": 1.658, "bond_order": 0.72, "charge": -0.93, "hydrogen_bonds_accepted": 0, "angle_from_the_leaving_atom": 82}, {"atoms": "Si6–O8", "group": "OH", "length_ang": 1.648, "bond_order": 0.74, "charge": -0.94, "hydrogen_bonds_accepted": 0, "angle_from_the_leaving_atom": 86}, {"atoms": "Si6–O9", "group": "OH", "length_ang": 1.648, "bond_order": 0.74, "charge": -0.94, "hydrogen_bonds_accepted": 0, "angle_from_the_leaving_atom": 86}, {"atoms": "Si6–F10", "group": "F", "length_ang": 1.659, "bond_order": 0.53, "charge": -0.64, "hydrogen_bonds_accepted": 0, "angle_from_the_leaving_atom": 176}]}, {"point": "the products' complex", "molecules": "TiH₄O₄ + SiH₃O₃F + 3 H₂O", "free_energy_at_25_C_kJ_per_mol": {"ωB97M-V": 5.9, "PBE0-D3(BJ)": 0.2, "r²SCAN-D4": -1.6, "LC-ωPBE-D3(BJ)": 7.8, "ωB97M-V in C-PCM": 6.4}, "energy_without_thermal_terms_by_ωB97M-V_kJ_per_mol": -55.4, "centre": "Si6", "centre's_charge": 1.99, "centre's_neighbours": [{"atoms": "Si6–O5", "group": "OH(Ti), which leaves", "length_ang": 3.968, "bond_order": 0, "charge": -0.78, "hydrogen_bonds_accepted": 1}, {"atoms": "Si6–O7", "group": "OH", "length_ang": 1.618, "bond_order": 0.79, "charge": -0.94, "hydrogen_bonds_accepted": 0}, {"atoms": "Si6–O8", "group": "OH", "length_ang": 1.632, "bond_order": 0.74, "charge": -0.91, "hydrogen_bonds_accepted": 1}, {"atoms": "Si6–O9", "group": "OH", "length_ang": 1.617, "bond_order": 0.79, "charge": -0.95, "hydrogen_bonds_accepted": 0}, {"atoms": "Si6–F10", "group": "F", "length_ang": 1.61, "bond_order": 0.61, "charge": -0.59, "hydrogen_bonds_accepted": 0}]}], "barrier": {"at_25_C_kJ_per_mol": {"ωB97M-V": 37.9, "PBE0-D3(BJ)": 44.7, "r²SCAN-D4": 42.5, "LC-ωPBE-D3(BJ)": 40.2, "ωB97M-V in C-PCM": 37.5}, "range_over_the_methods_kJ_per_mol": 7.2, "that_range_as_percent_of_ωB97M-V's_barrier": 19, "by_ωB97M-V_it_runs": "from the reactants' complex to saddle 1", "its_parts_by_ωB97M-V_kJ_per_mol": {"energy_in_a_vacuum": -0.3, "the_continuum": 34.5, "zero_point_energy": -0.3, "thermal_enthalpy": -3.2, "minus_T_times_entropy": 7.2}, "the_same_rise_by_the_structures'_B3LYP-D4_kJ_per_mol": 47.2}, "rates": [{"celsius": 25, "barrier_by_ωB97M-V_kJ_per_mol": 37.9, "log10_of_the_rate_per_second_with_1_mol_per_L_of_etchant": {"ωB97M-V": 6.2, "PBE0-D3(BJ)": 5.0, "r²SCAN-D4": 5.3, "LC-ωPBE-D3(BJ)": 5.8, "ωB97M-V in C-PCM": 6.2}}, {"celsius": 80, "barrier_by_ωB97M-V_kJ_per_mol": 40.1, "log10_of_the_rate_per_second_with_1_mol_per_L_of_etchant": {"ωB97M-V": 6.9, "PBE0-D3(BJ)": 4.7, "r²SCAN-D4": 6.7, "LC-ωPBE-D3(BJ)": 5.6, "ωB97M-V in C-PCM": 7.5}}], "net_reaction": {"about": "That bond's reaction with the neutral reagent, between separate molecules in the continuum with no explicit water, each at 1 mol/L but for water, which is pure. Against eight measured equilibria, ωB97M-V's net reactions are 28 kJ/mol (109%) too favourable for the four in which HF replaces a borate's OH, and 6 (47%) off on average for the rest. Against the NBS tables (Wagman et al., J. Phys. Chem. Ref. Data 11, Suppl. 2, 1982), ωB97M-V in SMD hydrates a lone HF 14 kJ/mol (43%) too weakly, and a water 4 kJ/mol (16%) too strongly, which by itself makes the side with HF too high.", "smiles": "F + O[Si](O)(O)[O][Ti]([OH])([OH])[OH] >> O[Si](O)(O)F + [OH][Ti]([OH])([OH])[OH]", "free_energy_at_25_C_kJ_per_mol": {"ωB97M-V": -31.1, "PBE0-D3(BJ)": -27.8, "r²SCAN-D4": -32.6, "LC-ωPBE-D3(BJ)": -28.3, "CCSD(T)": -26.4, "ωB97M-V in C-PCM": -29.3}, "energy_without_thermal_terms_by_ωB97M-V_kJ_per_mol": -9.4}, "other_saddles_or_held_points": {"about": "These are the structures' own B3LYP-D4 energies, with no thermal terms, above the reactants' complex. None is on the paths above.", "list": [{"between": ["the products' complex", "an adduct"], "is_a_saddle": true, "energy_kJ_per_mol": 56.2, "changing_bonds_ang": ["O–Si 2.22"]}, {"between": ["intermediate 1", "an adduct"], "is_a_saddle": true, "energy_kJ_per_mol": 59.2, "changing_bonds_ang": ["O–H 1.24", "O–H 1.18"]}]}, "starts_in_the_search": 9457, "series": ["Si(OH)₃ bound to a metal through O, in which what changes is the group that leaves", "Si(OH)₃–OTi(OH)₃ with each etchant"], "structures_ang": {"the separate cluster": ["O 0.521 -0.227 -2.953", "Si -0.075 0.520 -1.628", "O 0.066 2.094 -2.047", "O -1.636 0.092 -1.358", "O 0.772 0.167 -0.277", "Ti 0.505 -0.461 1.419", "O 1.384 -2.027 1.698", "O -1.304 -0.715 1.428", "O 1.057 0.700 2.686", "H 0.491 -1.194 -2.992", "H -0.253 2.767 -1.428", "H -1.828 -0.224 -0.451", "H 1.195 -2.852 1.221", "H -1.922 -0.311 2.059", "H 1.029 1.670 2.623"], "the reactants' complex": ["O -1.974 0.395 2.094", "Ti -0.529 -0.048 1.088", "O -0.438 -1.901 1.199", "O 1.511 -0.089 0.376", "O -1.182 0.065 -0.595", "Si -1.013 0.188 -2.222", "O -0.423 -1.218 -2.806", "O -0.101 1.491 -2.573", "O -2.458 0.351 -2.977", "F 1.684 2.148 -0.835", "O 0.599 -0.010 2.982", "O 0.041 2.044 1.079", "O 1.140 -2.474 -0.961", "H -2.007 0.591 3.043", "H -0.312 -2.336 2.058", "H 1.758 0.720 -0.165", "H 0.168 -1.742 -2.210", "H 0.618 1.769 -1.932", "H -2.893 1.216 -2.945", "H -0.718 2.643 1.001", "H 1.561 -0.065 2.857", "H 0.449 0.770 3.541", "H 1.675 -0.886 -0.177", "H 1.616 -3.311 -1.069", "H 0.674 2.266 0.323", "H 0.556 -2.576 -0.173"], "saddle 1": ["O -2.539 1.600 -1.086", "Ti -0.783 1.064 -0.924", "O -0.097 2.096 -2.258", "O -1.122 -0.608 -2.108", "O 0.773 0.293 -0.281", "Si 1.588 -0.387 0.961", "O 0.626 -0.882 2.235", "O 3.176 -0.007 1.223", "O 1.836 -1.912 0.260", "F 1.323 1.506 1.937", "O -0.015 -2.840 -1.422", "O -0.514 2.457 0.604", "O -1.703 -0.266 0.720", "H -3.319 1.424 -0.542", "H -2.042 -0.784 -2.362", "H -0.695 -1.499 -1.860", "H 0.508 -0.178 2.892", "H 3.276 0.849 1.666", "H 2.298 -2.567 0.803", "H 0.852 2.086 -2.461", "H 0.710 -2.556 -0.800", "H 0.433 -3.268 -2.167", "H 0.228 2.142 1.239", "H -1.289 2.713 1.127", "H -1.064 -0.589 1.391", "H -2.445 0.112 1.217"], "intermediate 1": ["O 1.070 2.724 -0.720", "Ti -0.023 1.438 0.024", "O -1.568 1.862 -1.489", "O -0.965 2.535 1.194", "O 1.055 0.502 1.051", "Si 1.608 -1.053 1.624", "O 1.938 -1.516 0.029", "O 2.776 -0.306 2.564", "O 0.057 -1.370 2.229", "F 2.135 -2.620 2.180", "O 0.455 0.006 -1.535", "O -1.916 -0.476 -2.841", "O -1.580 -0.128 0.539", "H 2.036 2.655 -0.668", "H -1.538 2.148 1.873", "H -2.371 2.258 -1.114", "H 2.231 -2.433 -0.076", "H 3.321 -0.930 3.063", "H -0.049 -2.254 2.609", "H -1.964 -0.496 -3.810", "H 0.998 -0.712 -1.112", "H -1.846 -0.693 -0.202", "H -0.286 -0.403 -2.032", "H -1.864 1.096 -2.040", "H -2.586 -1.109 -2.536", "H -1.126 -0.723 1.195"], "saddle 2": ["O -0.745 1.479 -1.316", "Ti 0.214 0.082 -0.485", "O 0.087 -1.307 -1.760", "O 1.815 -1.067 0.482", "O -1.065 -0.439 0.485", "Si -3.118 -0.951 0.003", "O -3.193 -1.261 1.630", "O -2.482 -2.071 -1.025", "O -3.259 0.594 -0.551", "F -4.705 -1.369 -0.244", "O 2.156 0.792 -1.847", "O 1.114 1.623 0.790", "O 2.530 0.329 2.706", "H 1.977 0.754 -2.800", "H 0.509 -1.237 -2.629", "H 2.568 -1.284 -0.090", "H -2.349 -1.092 2.074", "H 2.195 -0.705 1.320", "H 0.502 2.325 1.063", "H 2.408 1.713 -1.675", "H -1.556 -1.922 -1.322", "H -2.423 1.043 -0.814", "H 1.598 1.325 1.598", "H -0.368 1.981 -2.054", "H 3.449 0.578 2.897", "H 2.141 0.087 3.562"], "the products' complex": ["O 0.726 1.680 -2.022", "Ti 1.382 0.059 -1.647", "O 0.069 -1.223 -1.932", "O 2.824 -0.211 -2.729", "O 1.805 -0.080 0.115", "Si -1.981 -0.676 1.144", "O -2.045 -1.368 -0.317", "O -1.594 0.907 1.053", "O -1.090 -1.461 2.242", "F -3.497 -0.734 1.682", "O 1.236 -2.424 1.416", "O -1.714 2.410 -1.250", "O 0.818 1.672 1.965", "H 1.111 -3.136 0.770", "H -0.127 -1.567 -2.818", "H 3.555 -0.814 -2.516", "H -1.259 -1.312 -0.929", "H -0.739 1.218 1.451", "H -2.396 2.055 -1.840", "H 1.528 -1.642 0.887", "H 1.036 2.609 1.838", "H -0.223 -1.874 1.955", "H -1.776 1.867 -0.428", "H -0.200 1.982 -1.779", "H 1.026 1.481 2.894", "H 1.525 0.582 0.797"]}, "run_times": ["search by a learned potential (OrbMol-v2) plus a model of solvation (26 atoms): 585 s on 32 vCPUs (Intel Xeon).", "convergence of saddles, with the descents to their ends, by B3LYP-D4 in C-PCM water, in PySCF, 6 runs (26 atoms): 577 to 1,196 s each on 8 vCPUs (AMD EPYC, Intel Xeon).", "relaxation of the lowest candidates by B3LYP-D4 in C-PCM water, in PySCF, 9 runs (15 to 26 atoms): 82 to 645 s each on 8 vCPUs (AMD EPYC, Intel Xeon).", "search by a learned potential (OrbMol-v2) plus a model of solvation, 5 runs (11 to 26 atoms): 125 to 2,626 s each on 16 vCPUs (AMD EPYC, Intel Xeon).", "vibrations by B3LYP-D4 in C-PCM water, in PySCF, 7 runs (26 atoms): 490 to 687 s each on 32 vCPUs (AMD EPYC, Intel Xeon).", "def2-TZVPD single points in PySCF, in four functionals in SMD water, and in ωB97M-V also in C-PCM and a vacuum, 14 runs (26 atoms): 661 to 1,089 s each on 8 vCPUs (AMD EPYC, Intel Xeon).", "vibrations by B3LYP-D4 in C-PCM water, in PySCF (15 atoms): 231 s on 16 vCPUs (AMD EPYC).", "relaxation of the lowest candidates by B3LYP-D4 in C-PCM water, in PySCF, 8 runs (2 to 11 atoms): 12 to 163 s each on 4 vCPUs (AMD EPYC, Intel Xeon).", "vibrations by B3LYP-D4 in C-PCM water, in PySCF, 5 runs (2 to 11 atoms): 7 to 149 s each on 4 vCPUs (AMD EPYC, Intel Xeon).", "def2-TZVPD single points in PySCF, in four functionals in SMD water, and in ωB97M-V also in C-PCM and a vacuum, 6 runs (2 to 15 atoms): 11 to 328 s each on 4 vCPUs (AMD EPYC, Intel Xeon).", "search by a learned potential (OrbMol-v2) plus a model of solvation, 3 runs (2 to 9 atoms): 11 to 205 s each on 4 vCPUs (AMD EPYC, Intel Xeon)."]}